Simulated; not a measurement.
{"material": "amorphous C₅₈Si₄₂ at 2.582 g/cm³", "family": "covalent amorphous films", "design": {"base": "Si", "second": "C", "second_percent": 58, "third": null, "third_percent": 0, "fourth": null, "fourth_percent": 0, "packing": 97}, "nominal_atomic_percent": {"C": 58.0, "Si": 42.0}, "method": "One cell of this glass, which learned potentials quenched from the melt and DFT then relaxed. One cell's values scatter about the glass's. Springs hindered gas molecules from forming while it was hot, and where there is Si they also hinder any O from bonding to C or H. The density is an input. So fast a quench leaves far more dangling bonds than a real film has, and the composition may really crystallise or unmix. VASP then calculated the cells in r²SCAN+rVV10 at one k-point, without spin. A cell counts as relaxed if no force is over 0.15 eV/Å. A learned potential proposes how the ions follow a strain or a field, and directions in which it slides are pinned. That can leave one cell's modulus a fifth too high. The moduli are Voigt's averages, an upper bound. Neighbours are counted within 0.4 Å of the sum of their covalent radii but not across four-membered rings, and their means are over the atoms other than hydrogen. The mean bond length averages each kind of bond's median, and leaves out bonds to hydrogen. The formation energy is from the elements' crystals and molecules, whose runs had their own cutoff and k-meshes, with no correction. The electrons' responses are plain r²SCAN's. The spectrum is of independent electrons on a finer mesh, with the empty bands raised by HSE06's shift. The index is at 633 nm, from ε∞ in a finite field, with that spectrum's dispersion. A defect's absorption can pull a cell's index below √ε∞.", "check_against_measurements": {"summary": "Against measurements on deposited films, at their measured densities, this method's mean error, and its root-mean-square error in a change, were: Young's modulus 15% high and 31% (9 cases, and 4 with no value); index 31% high and 76% (10 cases, and 7 with no value); dielectric constant κ 4% low and 23% (13 cases, and 1 with no value). Over amorphous materials of all sorts, they were 1% high and 2% for 50 bond lengths, and 1% high and 13% for 53 coordination numbers. The index did no better than predicting no change. No formation energy or thermal conductivity was compared.", "properties": {"Young's modulus": {"bar": "missed, with an error in a change of 31%, against a bar of 22% and 143% for predicting no change", "least_change_taken_as_resolved": "37%"}, "dielectric constant κ": {"bar": "missed, with an error in a change of 23%, against a bar of 15% and 40% for predicting no change", "least_change_taken_as_resolved": "27%"}, "mean bond length": {"bar": "missed, with an error in a change of 2.7% among films, against a bar of 2% and 22% for predicting no change", "least_change_taken_as_resolved": "4%"}, "mean coordination number": {"bar": "missed, with an error in a change of 13% (15% among films), against a bar of 10% and 69% for predicting no change", "least_change_taken_as_resolved": "17%"}}, "failed": {"refractive index": "an error in a change of 76%, against a bar of 3.5% and 18% for predicting no change"}}, "atoms_in_the_cell": {"C": 58, "Si": 42}, "density_g_per_cm3": 2.582, "youngs_modulus_gpa": 236.491, "mean_coordination": 3.68, "mean_bond_length_angstrom": 1.87, "formation_energy_ev_per_atom": 0.385, "pressure_gpa": -8.143, "bulk_modulus_gpa": 122.651, "shear_modulus_gpa": 100.324, "hse06_gap_between_levels_at_gamma_ev": 0.286, "failures": ["It gave no response to a field. Its gap in r²SCAN is under 0.25 eV, which is too narrow for a finite field."], "structure_from_the_learned_potential": {"cubic_cell_side_angstrom": 10.646, "positions_angstrom": {"C": [[0.227, 5.979, 1.674], [9.386, 9.727, 3.24], [0.154, 6.378, 6.016], [2.846, 4.685, 4.998], [5.978, 4.576, 4.098], [5.074, 3.091, 6.886], [7.76, 5.871, 1.468], [0.318, 2.523, 9.222], [6.847, 7.342, 9.708], [3.689, 0.481, 8.21], [6.858, 0.72, 3.89], [1.338, 8.931, 2.351], [1.423, 1.099, 3.792], [6.588, 9.762, 7.929], [9.681, 5.718, 9.454], [8.34, 7.163, 6.881], [10.643, 0.614, 1.013], [3.722, 7.691, 8.528], [0.518, 6.814, 4.737], [2.727, 9.176, 1.749], [10.486, 10.384, 10.627], [9.42, 1.555, 5.191], [1.11, 9.567, 8.503], [4.484, 0.556, 5.081], [4.106, 4.76, 1.193], [8.336, 3.098, 2.369], [9.029, 3.312, 0.906], [5.918, 7.864, 4.571], [6.695, 8.31, 0.338], [2.4, 9.29, 5.015], [5.784, 5.752, 7.318], [7.245, 10.405, 8.806], [8.475, 4.08, 7.211], [9.153, 8.601, 2.492], [4.799, 6.039, 0.629], [7.056, 1.016, 0.708], [1.046, 6.234, 7.215], [5.548, 1.385, 4.255], [10.581, 8.914, 10.523], [3.639, 5.627, 5.79], [1.976, 2.242, 6.546], [2.222, 5.53, 9.842], [1.522, 3.179, 1.362], [3.1, 8.776, 6.21], [3.151, 4.389, 8.997], [8.832, 5.118, 4.287], [0.592, 8.511, 9.344], [6.055, 8.943, 7.033], [4.137, 1.748, 10.47], [3.1, 3.953, 3.876], [5.176, 2.108, 2.804], [6.056, 7.868, 3.075], [0.848, 4.631, 7.326], [6.373, 3.946, 9.813], [3.891, 1.068, 9.369], [3.363, 8.24, 0.94], [3.455, 10.318, 2.257], [0.405, 3.783, 4.089]], "Si": [[8.203, 2.372, 6.384], [9.353, 3.139, 3.993], [8.416, 6.947, 8.666], [4.836, 9.242, 5.595], [8.384, 1.199, 8.435], [5.055, 7.769, 1.518], [3.859, 1.58, 6.65], [1.336, 3.892, 5.704], [1.762, 3.239, 8.244], [0.009, 7.929, 1.486], [0.734, 6.568, 9.044], [6.121, 2.939, 5.3], [6.507, 5.668, 0.052], [2.837, 7.004, 6.868], [5.577, 7.392, 8.213], [10.54, 5.54, 3.533], [0.686, 1.259, 5.494], [0.011, 0.525, 8.913], [2.031, 4.848, 0.964], [4.379, 1.015, 1.531], [9.387, 5.228, 0.687], [7.686, 2.517, 10.353], [5.449, 6.007, 5.317], [7.047, 1.689, 2.376], [6.998, 10.092, 10.599], [4.225, 4.682, 7.363], [8.314, 10.561, 4.582], [9.965, 4.099, 8.361], [2.991, 0.077, 4.016], [9.0, 5.634, 6.062], [7.454, 8.409, 5.804], [0.393, 10.567, 2.695], [4.443, 3.628, 10.291], [4.628, 3.935, 2.898], [1.396, 8.237, 4.082], [2.882, 9.417, 7.975], [1.687, 2.897, 3.124], [7.556, 4.789, 3.04], [6.648, 4.195, 7.928], [3.427, 6.956, 10.25], [0.104, 2.445, 0.529], [7.549, 7.702, 2.03]]}}, "structure_relaxed_by_dft": {"cubic_cell_side_angstrom": 10.646, "positions_angstrom": {"C": [[0.253, 5.965, 1.675], [9.402, 9.721, 3.249], [0.146, 6.383, 6.0], [2.826, 4.676, 4.985], [5.99, 4.566, 4.089], [5.097, 3.102, 6.891], [7.775, 5.878, 1.476], [0.294, 2.523, 9.229], [6.849, 7.341, 9.713], [3.725, 0.456, 8.211], [6.874, 0.739, 3.909], [1.365, 8.919, 2.347], [1.447, 1.095, 3.783], [6.613, 9.751, 7.946], [9.684, 5.721, 9.465], [8.342, 7.14, 6.903], [10.64, 0.625, 1.03], [3.717, 7.702, 8.505], [0.503, 6.813, 4.722], [2.744, 9.181, 1.741], [10.478, 10.382, 0.003], [9.431, 1.556, 5.199], [1.078, 9.578, 8.472], [4.499, 0.542, 5.085], [4.072, 4.782, 1.213], [8.343, 3.117, 2.353], [9.023, 3.316, 0.886], [5.918, 7.874, 4.595], [6.702, 8.306, 0.363], [2.39, 9.297, 5.007], [5.769, 5.758, 7.319], [7.255, 10.38, 8.847], [8.445, 4.06, 7.221], [9.175, 8.573, 2.512], [4.787, 6.051, 0.634], [7.069, 1.035, 0.712], [1.037, 6.232, 7.208], [5.548, 1.374, 4.242], [10.584, 8.91, 10.538], [3.631, 5.63, 5.761], [1.992, 2.215, 6.578], [2.21, 5.526, 9.824], [1.524, 3.175, 1.347], [3.088, 8.779, 6.199], [3.133, 4.388, 8.982], [8.831, 5.075, 4.305], [0.589, 8.523, 9.339], [6.05, 8.946, 7.051], [4.112, 1.751, 10.477], [3.113, 3.92, 3.873], [5.18, 2.103, 2.785], [6.056, 7.931, 3.088], [0.815, 4.629, 7.318], [6.345, 3.947, 9.837], [3.91, 1.068, 9.368], [3.379, 8.274, 0.89], [3.483, 10.31, 2.248], [0.424, 3.761, 4.066]], "Si": [[8.19, 2.361, 6.386], [9.364, 3.136, 3.989], [8.426, 6.957, 8.688], [4.833, 9.244, 5.62], [8.372, 1.187, 8.439], [5.071, 7.806, 1.49], [3.904, 1.564, 6.664], [1.326, 3.898, 5.701], [1.739, 3.245, 8.251], [0.022, 7.917, 1.496], [0.73, 6.562, 9.035], [6.111, 2.969, 5.277], [6.509, 5.679, 0.055], [2.829, 7.005, 6.851], [5.575, 7.39, 8.226], [10.537, 5.521, 3.542], [0.701, 1.352, 5.45], [0.002, 0.538, 8.936], [1.995, 4.873, 0.966], [4.424, 0.982, 1.503], [9.394, 5.229, 0.686], [7.656, 2.536, 10.351], [5.449, 6.01, 5.311], [7.048, 1.723, 2.375], [6.994, 10.094, 10.64], [4.198, 4.697, 7.343], [8.33, 10.527, 4.597], [9.938, 4.114, 8.366], [3.005, 0.075, 4.009], [9.002, 5.62, 6.072], [7.461, 8.391, 5.84], [0.406, 10.547, 2.699], [4.392, 3.642, 10.299], [4.625, 3.931, 2.895], [1.425, 8.22, 4.074], [2.853, 9.424, 7.964], [1.717, 2.88, 3.11], [7.562, 4.788, 3.036], [6.612, 4.189, 7.945], [3.414, 6.964, 10.233], [0.083, 2.45, 0.537], [7.562, 7.707, 2.029]]}}, "run_times": ["melt and quenches on learned NEPs in LAMMPS, and an anneal on PET-MAD-S 1.6, 6 runs (100 atoms): 3,780 to 3,918 s each on 4 vCPUs (Intel Xeon).", "r²SCAN+rVV10 relaxation in VASP, 6 runs (100 atoms): 215 to 1,073 s each on 16 vCPUs (AMD EPYC, Intel Xeon).", "r²SCAN response to a field in VASP, with no result, 2 runs: 40 to 88 s each on 16 vCPUs (AMD EPYC, Intel Xeon).", "r²SCAN+rVV10 elastic constants in VASP, 6 runs (100 atoms): 512 to 1,295 s each on 16 vCPUs (AMD EPYC, Intel Xeon).", "HSE06 levels in VASP, 4 runs (100 atoms): 60 to 589 s each on 16 vCPUs (AMD EPYC, Intel Xeon).", "r²SCAN optical spectrum in VASP, 4 runs (100 atoms): 371 to 543 s each on 16 vCPUs (AMD EPYC, Intel Xeon).", "r²SCAN response to a field in VASP, 2 runs (100 atoms): 1,286 to 1,541 s each on 16 vCPUs (AMD EPYC).", "r²SCAN+rVV10 force constants in VASP, 2 runs (100 atoms): 473 to 701 s each on 16 vCPUs (AMD EPYC)."]}